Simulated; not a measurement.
{"formula": "Y2ScP3", "space_group": "I4/mmm", "property": "optical response and colour of a metal", "method": {"name": "r²SCAN", "program": "dft", "known_error": "In our tests on 21 metals, its reflectance near 633 nm missed the measured one by 4 percentage points in the median, but by 19 to 28 in copper, TiN and AuAl₂, and in an earlier test by 38 in VN."}, "notes": ["The spectrum is that of independent particles, without local fields or spin–orbit coupling. The free electrons' damping isn't calculated, but taken as 0.1 eV. The transitions between bands are smeared by 0.1 eV, and their lifetimes, which would smooth peaks and dips, are left out.", "A reflectance is a flat surface's at normal incidence, and the colour is that of its mirror reflection in daylight. They and ε are means over polarisations. The film is free-standing and has that mean ε, and the sunlight is AM1.5G. The sphere is far smaller than the wavelength, and a value for a range is a mean over photon energy.", "The lowest plasmon is taken as the first energy at which ε₁ rises through zero with an ε₂ under 2, or under 5 if that zero is sharp. The strongest peak of energy loss can lie far higher. Over 8 eV ε₁ often grazes zero, so the plasmon can be many eV wide, and another zero could have counted. Its energy hasn't been tested against measurement."], "values": {"unscreened_plasma_energy_of_free_electrons_eV": 1.98, "polarisation_of_plasmon_and_onset": "none, as they are those of the mean ε", "lowest_plasmon_eV": 16.68, "interband_onset_eV": null, "reflectance_percent": {"450 nm": 36, "550 nm": 38, "633 nm": 39, "650 nm": 39}, "permittivity_at_633_nm": {"ε1": 8.4, "ε2": 12}, "interband_ε2": {"0.5 eV": 1.2, "0.75 eV": 1.0, "1 eV": 6.6, "1.25 eV": 12, "1.5 eV": 13, "2 eV": 12, "3 eV": 10, "5 eV": 8.0}, "colour_CIELAB": {"L*": 68, "a*": 1, "b*": 2, "C*": 2}, "sunlight_absorbed_by_an_opaque_piece_percent": 62, "daylight_through_a_10_nm_film_percent": 37, "width_of_hyperbolic_range_eV": 0.0, "absorption_of_a_small_sphere_in_water_um2_per_um3": {"400 to 700 nm": 13, "700 to 1350 nm": 4.0}, "mean_interband_ε2_from_800_to_2500_nm": 7.0}, "structure": {"cell": {"a": 3.948, "c": 16.673}, "sites": [["Y", "4e", 0, 0, 0.3344], ["Sc", "2a", 0, 0, 0], ["P", "2b", 0, 0, 0.5], ["P", "4e", 0, 0, 0.1624]], "relaxed_in": "r²SCAN", "starting_structure": "a calculated one from the Alexandria database"}, "ground_state": {"method": "r²SCAN", "program": "dft", "energy_above_hull_meV_per_atom": 38, "magnetic_order": "none"}, "notes_on_the_results": {"notes": ["The free electrons' plasma energy is 1.98 eV (1.9 across c and 2.0 along c). The mean ε₁ first rises through zero at 0.51 eV, but with an ε₂ of 3.9 that is too damped to count as a plasmon. With such a loss a zero counts only if its width is under a fifth of its energy, and this one's width is 0.11 eV, which depends on the assumed damping. The lowest zero that is sharp, or has little loss, is the plasmon at 16.68 eV.", "Up to 8 eV, the mean ε₂ of the transitions between bands has a local peak of 14 at 1.5 eV. It is already over 1 at 0.3 eV, the lowest energy that is looked at, so no onset is given. But it falls under 1 higher up. Counting only energies below 5 eV, it stays there longest from 0.53 eV, and that stretch ends at 0.75 eV. A clear window, in which it stays under 1 just above the plasmon, is looked for only where the plasmon lies under 5 eV.", "The absorption of a small sphere of it in water has no strong, clear peak between 0.5 and 5 eV, but rises to 48 μm² per μm³ by 5 eV. The sphere's plasmon needs ε₁ near −3.5 and a small ε₂.", "From 6.07 eV to 6.30 eV, ε₁ is negative for one polarisation and positive for another. But to count as hyperbolic it has to be larger in size than ε₂ in both, and no such range is 0.05 eV wide. Within that stretch it comes nearest at 6.16 eV, where ε is 1.4 + 7.4i across c and −0.85 + 8.2i along c."]}, "run_times": {"this_property": ["r²SCAN single point with independent-particle optics (6 atoms, 512 k-points, 78 bands, k·p interpolation between the k-points): 61 s on 4 vCPUs (Intel Xeon)."]}}